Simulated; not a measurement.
{"series": "surface segregation, as the crystal changes (dopant: Zn; its sublattice: cation sites; face: (110); cover: none)", "what_changes": "the crystal", "about": "These values are gathered from the members' own records, and the series may have further members that aren't given here. A pair of members is compared in the methods that have both. The methods disagree on it if two put it in opposite orders, each by more than any stated margin, and it's otherwise too close to tell if one is within that margin. Signs are counted likewise. A percentage is null where the mean size is within the margin. Agreement between methods doesn't show that they're right.", "quantities": [{"quantity": "the segregation energy from a deep layer to the lowest site in the outermost layer of the atoms that it replaces, with any cover left in place, in eV", "methods_and_checks": ["Plane-wave PAW DFT on slabs in the DFT code, with no zero-point terms. The structures were relaxed with r²SCAN+rVV10, and any other method is a single point on those. This sort of step missed our check against measurements. Against 6 measured segregation enthalpies on Si(001) and Ge(001), r²SCAN+rVV10 was off by 0.29 eV on average (53% of their mean size), and too low in 4. On the same structures the error was 0.30 eV (53%) in HSE06-D3(BJ), 0.26 eV (47%) in rev-vdW-DF2, 0.28 eV (51%) in RPBE. Of 9 differences over 0.3 eV between those cases, r²SCAN+rVV10 had the right sign in 8, and was off by 0.39 eV (72%) on average. The references are all one laboratory's, from growth that may not have reached equilibrium, and no compound was checked. RPBE has no dispersion term, so can put a state that dispersion binds, as it does a large adsorbed molecule, far too high. The methods' agreement is therefore also counted without it. "], "members": [{"member": "AlAs", "note": "Its own record lists a doubt. The program warned of one of its states in HSE06-D3(BJ).", "r²SCAN+rVV10": -0.59, "HSE06-D3(BJ)": -0.84, "rev-vdW-DF2": -0.42, "RPBE": -0.46}, {"member": "AlSb", "note": "The program warned of one of its states in HSE06-D3(BJ).", "r²SCAN+rVV10": -0.39, "HSE06-D3(BJ)": -0.6, "rev-vdW-DF2": -0.25, "RPBE": -0.3}, {"member": "GaAs", "note": "The program warned of one of its states in HSE06-D3(BJ).", "r²SCAN+rVV10": -0.11, "HSE06-D3(BJ)": -0.3, "rev-vdW-DF2": 0.06, "RPBE": 0.04}, {"member": "GaP", "note": "The program warned of one of its states in HSE06-D3(BJ).", "r²SCAN+rVV10": -0.27, "HSE06-D3(BJ)": -0.51, "rev-vdW-DF2": -0.09, "RPBE": -0.12}, {"member": "GaSb", "note": "The program warned of one of its states in HSE06-D3(BJ).", "r²SCAN+rVV10": 0.01, "HSE06-D3(BJ)": -0.03, "rev-vdW-DF2": 0.07, "RPBE": 0.04}, {"member": "InAs", "note": "The program warned of one of its states in HSE06-D3(BJ).", "r²SCAN+rVV10": -0.06, "HSE06-D3(BJ)": -0.26, "rev-vdW-DF2": 0.15, "RPBE": 0.11}, {"member": "InP", "note": "Its own record lists a doubt. The program warned of one of its states in HSE06-D3(BJ).", "r²SCAN+rVV10": -0.23, "HSE06-D3(BJ)": -0.47, "rev-vdW-DF2": -0.01, "RPBE": -0.06}, {"member": "InSb", "note": "The program warned of one of its states in HSE06-D3(BJ).", "r²SCAN+rVV10": 0.06, "HSE06-D3(BJ)": -0.11, "rev-vdW-DF2": 0.22, "RPBE": 0.19}], "agreement": {"margin": 0.03, "all methods but RPBE": {"on_each_member's_sign": {"agree": 3, "disagree": 3, "too_close_to_tell": 2}, "on_each_pair's_order": {"agree": 25, "disagree": 2, "too_close_to_tell": 1}}, "all methods": {"on_each_member's_sign": {"agree": 3, "disagree": 3, "too_close_to_tell": 2}, "on_each_pair's_order": {"agree": 25, "disagree": 2, "too_close_to_tell": 1}}, "HSE06-D3(BJ) against r²SCAN+rVV10": {"on_each_member's_sign": {"agree": 6, "disagree": 1, "too_close_to_tell": 1}, "on_each_pair's_order": {"agree": 27, "disagree": 1}, "mean_difference": -0.192, "mean_absolute_difference_as_percent_of_the_mean_size": 89.5, "mean_absolute_difference_in_changes_between_members_as_percent_of_their_mean_size": 27.1}, "rev-vdW-DF2 against r²SCAN+rVV10": {"on_each_member's_sign": {"agree": 4, "disagree": 2, "too_close_to_tell": 2}, "on_each_pair's_order": {"agree": 26, "disagree": 1, "too_close_to_tell": 1}, "mean_difference": 0.164, "mean_absolute_difference_as_percent_of_the_mean_size": 76.2, "mean_absolute_difference_in_changes_between_members_as_percent_of_their_mean_size": 21.0}, "RPBE against r²SCAN+rVV10": {"on_each_member's_sign": {"agree": 5, "disagree": 2, "too_close_to_tell": 1}, "on_each_pair's_order": {"agree": 26, "disagree": 1, "too_close_to_tell": 1}, "mean_difference": 0.128, "mean_absolute_difference_as_percent_of_the_mean_size": 59.3, "mean_absolute_difference_in_changes_between_members_as_percent_of_their_mean_size": 20.0}}}, {"quantity": "the segregation energy from a deep layer to the lowest site in the second outermost layer of the atoms that it replaces, with any cover left in place, in eV", "methods_and_checks": ["Plane-wave PAW DFT on slabs in the DFT code, with no zero-point terms. The structures were relaxed with r²SCAN+rVV10, and any other method is a single point on those. This sort of step missed our check against measurements. Against 6 measured segregation enthalpies on Si(001) and Ge(001), r²SCAN+rVV10 was off by 0.29 eV on average (53% of their mean size), and too low in 4. On the same structures the error was 0.30 eV (53%) in HSE06-D3(BJ), 0.26 eV (47%) in rev-vdW-DF2, 0.28 eV (51%) in RPBE. Of 9 differences over 0.3 eV between those cases, r²SCAN+rVV10 had the right sign in 8, and was off by 0.39 eV (72%) on average. The references are all one laboratory's, from growth that may not have reached equilibrium, and no compound was checked. RPBE has no dispersion term, so can put a state that dispersion binds, as it does a large adsorbed molecule, far too high. The methods' agreement is therefore also counted without it. "], "members": [{"member": "AlAs", "note": "Its own record lists a doubt. The program warned of one of its states in HSE06-D3(BJ).", "r²SCAN+rVV10": -0.09, "HSE06-D3(BJ)": -0.28, "rev-vdW-DF2": 0.06, "RPBE": 0.11}, {"member": "AlSb", "note": "The program warned of one of its states in HSE06-D3(BJ).", "r²SCAN+rVV10": 0.03, "HSE06-D3(BJ)": 0.01, "rev-vdW-DF2": 0.04, "RPBE": 0.04}, {"member": "GaAs", "note": "The program warned of one of its states in HSE06-D3(BJ).", "r²SCAN+rVV10": 0.01, "HSE06-D3(BJ)": 0.01, "rev-vdW-DF2": 0.03, "RPBE": 0.01}, {"member": "GaP", "note": "The program warned of one of its states in HSE06-D3(BJ).", "r²SCAN+rVV10": -0.03, "HSE06-D3(BJ)": -0.04, "rev-vdW-DF2": 0.01, "RPBE": 0.01}, {"member": "GaSb", "note": "The program warned of one of its states in HSE06-D3(BJ).", "r²SCAN+rVV10": 0.03, "HSE06-D3(BJ)": 0.02, "rev-vdW-DF2": 0.03, "RPBE": 0.01}, {"member": "InAs", "note": "The program warned of one of its states in HSE06-D3(BJ).", "r²SCAN+rVV10": 0.1, "HSE06-D3(BJ)": 0.09, "rev-vdW-DF2": 0.12, "RPBE": 0.12}, {"member": "InP", "note": "Its own record lists a doubt. The program warned of one of its states in HSE06-D3(BJ).", "r²SCAN+rVV10": -0.01, "HSE06-D3(BJ)": -0.25, "rev-vdW-DF2": 0.18, "RPBE": 0.18}, {"member": "InSb", "note": "The program warned of one of its states in HSE06-D3(BJ).", "r²SCAN+rVV10": 0.11, "HSE06-D3(BJ)": 0.1, "rev-vdW-DF2": 0.12, "RPBE": 0.12}], "agreement": {"margin": 0.03, "all methods but RPBE": {"on_each_member's_sign": {"agree": 2, "disagree": 2, "too_close_to_tell": 4}, "on_each_pair's_order": {"agree": 10, "disagree": 7, "too_close_to_tell": 11}}, "all methods": {"on_each_member's_sign": {"agree": 2, "disagree": 2, "too_close_to_tell": 4}, "on_each_pair's_order": {"agree": 8, "disagree": 10, "too_close_to_tell": 10}}, "HSE06-D3(BJ) against r²SCAN+rVV10": {"on_each_member's_sign": {"agree": 3, "disagree": 0, "too_close_to_tell": 5}, "on_each_pair's_order": {"agree": 21, "disagree": 0, "too_close_to_tell": 7}, "mean_difference": -0.0613, "mean_absolute_difference_as_percent_of_the_mean_size": 119.5, "mean_absolute_difference_in_changes_between_members_as_percent_of_their_mean_size": 119.2}, "rev-vdW-DF2 against r²SCAN+rVV10": {"on_each_member's_sign": {"agree": 2, "disagree": 1, "too_close_to_tell": 5}, "on_each_pair's_order": {"agree": 11, "disagree": 5, "too_close_to_tell": 12}, "mean_difference": 0.055, "mean_absolute_difference_as_percent_of_the_mean_size": 107.3, "mean_absolute_difference_in_changes_between_members_as_percent_of_their_mean_size": 96.8}, "RPBE against r²SCAN+rVV10": {"on_each_member's_sign": {"agree": 2, "disagree": 1, "too_close_to_tell": 5}, "on_each_pair's_order": {"agree": 9, "disagree": 8, "too_close_to_tell": 11}, "mean_difference": 0.0563, "mean_absolute_difference_as_percent_of_the_mean_size": 119.5, "mean_absolute_difference_in_changes_between_members_as_percent_of_their_mean_size": 118.3}}}]}